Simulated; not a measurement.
{"formula": "CaLaZn2Ga2", "space_group": "P-3m1", "property": "relaxed structure and formation energy", "method": {"name": "r²SCAN", "program": "dft", "known_error": "On alloys and other crystals with few anions or none in our tests, it missed measured formation enthalpies by 0.05 eV per atom and volumes by 1.5% on average. Its competing phases and elements may have used any of our builds. Put on one zero, their energies agreed within 0.13 meV per atom in nine of ten, but about one magnetic run in fifty ended in another state."}, "notes": ["A learned potential took the relaxation's first steps, and DFT finished it. No distortion of lower symmetry was looked for, except any that an order of spins or orbitals brings, so the crystal may be unstable against one.", "The hull is built from a list of measured and predicted phases of these elements, in the same method. Most of those were relaxed by a learned potential and then loosely by DFT, which in a few left the potential's cell as it was.", "The states at the Fermi level are averaged over about 0.1 eV.", "Our list of phases has no other structure of this formula, so none was compared."], "structure": {"cell": {"a": 4.461, "c": 7.753}, "sites": [["Ca", "1a", 0, 0, 0], ["La", "1b", 0, 0, 0.5], ["Zn", "2d", "1/3", "2/3", 0.2372], ["Ga", "2d", "1/3", "2/3", 0.7534]], "relaxed_in": "r²SCAN", "before_relaxation": {"source": "a calculated one from the Alexandria database", "space_group": "P-3m1", "cell": {"a": 4.52, "c": 7.657}, "sites": [["Ca", "1a", 0, 0, 0], ["La", "1b", 0, 0, 0.5], ["Zn", "2d", "1/3", "2/3", 0.2393], ["Ga", "2d", "1/3", "2/3", 0.7492]]}}, "values": {"formation_energy_eV_per_atom": -0.56, "energy_above_hull_meV_per_atom": 9, "cohesive_energy_eV_per_atom": 3.0, "band_gap_eV": 0.0, "states_at_fermi_level_per_eV_per_atom": 0.45, "unenhanced_sommerfeld_coefficient_mJ_per_K2_per_mol_of_atoms": 1.05, "density_g_per_cm3": 5.58, "volume_Å3_per_atom": 22.27, "magnetic_order": "none", "dimensions_of_bonding": 3, "is_polar": false, "nearest_neighbours_Å": {"Zn–Ga": 2.58, "Ca–Zn": 3.16, "La–Ga": 3.24}, "neighbours": {"Ca": "6 Zn at 3.16 Å and 6 Ga at 3.21 Å", "La": "6 Ga at 3.24 Å and 6 Zn at 3.28 Å", "Zn": "3 Ga at 2.58 Å, 3 Ca at 3.16 Å and 3 La at 3.28 Å", "Ga": "3 Zn at 2.58 Å, 3 Ca at 3.21 Å and 3 La at 3.24 Å"}, "shortest_distances_of_other_pairs_Å": {"Ca–La": 3.88}, "lowest_mixture_of_other_formulas": [{"formula": "CaZn2", "space_group": "Imma", "share_of_atoms": 0.5, "formation_energy_eV_per_atom": -0.318, "structure_is_from": "the Materials Project"}, {"formula": "LaGa2", "space_group": "P6/mmm", "share_of_atoms": 0.5, "formation_energy_eV_per_atom": -0.819, "structure_is_from": "the Materials Project"}], "energy_above_that_mixture_meV_per_atom": 9}, "notes_on_the_results": {"notes": ["The formation energy is relative to fcc Ca, double hcp La, hcp Zn and α-Ga.", "No lower state came from starting with parallel or opposed spins."]}, "run_times": {"relaxation_and_ground_state": ["The learned potential PET-MAD, first guess at the structure, which DFT may not use (6 atoms): 12 s on 4 vCPUs (Intel Xeon).", "r²SCAN single point, 7 runs: from 5 s (6 atoms, 75 k-points, spin-polarised) to 14 s (12 atoms, 144 k-points, spin-polarised, light settings) on 4 vCPUs (AMD EPYC), summing to 67 s.", "r²SCAN single point, 2 runs (12 atoms, 144 k-points, spin-polarised, light settings): 7 to 8 s each on 16 vCPUs (AMD EPYC).", "r²SCAN relaxation (6 atoms, 375 k-points, 6 steps): 19 s on 4 vCPUs (AMD EPYC).", "r²SCAN single point with band energies (6 atoms, 375 k-points, bands at 202 k-points): 14 s on 4 vCPUs (AMD EPYC).", "Together these used 11 vCPU-minutes."]}}